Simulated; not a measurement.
{"fragment": "SiH2I", "formula": "SiH2I", "covered_by": "O*, 23 in the cell, or 17.0 a nm²", "face": "Mo₃Si(110)", "about": "Part of a network of reactions for the thermal atomic layer deposition of Mo3Si on itself. The slab was cut from the crystal at rev-vdW-DF2's lattice (a = 4.891 Å), and is 6.7 Å thick, with its lowest 44% of atoms held and Si outermost. In rev-vdW-DF2 it had the lowest surface energy of 15 endings of 5 low-index faces that aren't polar, each in its smallest cell, at chemical potentials midway between those of the film's equilibria with its two neighbouring solids. In rev-vdW-DF2's tests of this slab with Cl, CO and an adatom, a finer k-mesh than the energies' moved an energy of adsorption by up to 0.008 eV (0.5%), a wider cell (where the site was the same) by 0.005 eV (0.3%), and more held layers by 0.05 eV (3.1%), where the percentages are of those energies' mean size.", "method": "Plane-wave PAW DFT in our DFT code. rev-vdW-DF2 made the structures and vibrations, from starts that learned potentials proposed, and r²SCAN+rVV10, optB88-vdW and RPBE are single points on those structures. optB88-vdW is close kin to rev-vdW-DF2, so their agreement shows little. RPBE has no dispersion, so it binds large fragments too weakly, to the slab and to each other. A star marks what is adsorbed. Energies are electronic, with no zero-point energy unless they say so. PET-MAD ran with D3 dispersion. The slab is Mo48Si24, with its lowest 32 atoms held, in a cell of 1.35 nm² by 25 Å, with a dipole correction. Its k-mesh is 2×2 shifted for structures and 3×3 shifted for energies, which are extrapolated from a Gaussian smearing of 0.2 eV. Each energy had a search for lower electronic states. rev-vdW-DF2's also tested for a magnet, and the other methods have spin only where it found one. In a bond or a structure the slab's atoms are marked (s) and the layer's (l), and z is from the slab's highest atom under the layer alone. Atoms count as bonded within 1.22 times the sum of their covalent radii plus 0.1 Å, and hollows of different stacking aren't told apart. Wavenumbers are with the slab held still, so by the reduced mass the stretch of a bond to one of its atoms is too low, by up to about half where that atom is much the lighter. The layer is held still too, so the stretch of a heavy atom's bond to one of its light atoms can be several times too low. The layer's copies are spectators, and whatever the equation names is added to them. Every structure has that same count, which stay whole on the slab but are arranged anew, and its energy is taken against the layer alone, as its own search arranged it, which needn't be the lowest way. What is added can squeeze the spectators into the rest of a small cell, which can cost more than on a wide face at this coverage. Only a metal atom that is added, bare or in a complex, may bond to spectators, and not if one of its ligands is their like. Any other bond to one counts as another species, and so as another step. Whether such a layer would form, or last at a process's temperature, isn't tested here.", "the_layer_alone_in_rev-vdW-DF2": {"copies_by_their_bonds": {"O to 2 Mo and 1 Si": 15, "O to 1 Mo and 1 Si": 3, "O to 2 Si": 2, "O to 1 Mo and 2 Si": 1, "O to 4 Mo and 1 Si": 1, "O to 3 Mo and 1 Si": 1}, "copies_under_a_slab_atom": 3, "it_rebuilds_the_face": "It moves atoms of the slab by up to about 1.2 Å."}, "known_errors": ["Against 9 binding energies of H, O and small molecules on Ru, Rh and Ir, derived from measurements, the mean absolute error was 0.33 eV (29% of the mean size) in rev-vdW-DF2, 0.49 (43%) in r²SCAN+rVV10, 0.33 (29%) in optB88-vdW and 0.29 (25%) in RPBE. In rev-vdW-DF2, all of them were too strong. RPBE's error is mostly that of NH₃ and two alkanes, which it binds too weakly or not at all. In rev-vdW-DF2, 7 differences between them of over 0.2 eV (0.61 on average) were 25% off, and 100% had the right sign. So rev-vdW-DF2 missed our pass mark (0.2 eV and 25%, with differences under 50% off and 85% right in sign). Trends between faces are barely tested. No measured case had a halogen, a precursor or a large ligand, or was on Mo or a compound.", "That check is of clean faces. Among spectators only two values were checked, water's binding among O on Ru and CO's barrier to burning among O on Rh (with 0.44 of a layer, against the measured 0.5), and the mean absolute error was 0.18 eV (20% of the mean size) in rev-vdW-DF2, 0.33 (37%) in r²SCAN+rVV10, 0.18 (21%) in optB88-vdW and 0.27 (30%) in RPBE. These are too few for a pass.", "A lower arrangement may exist. A fragment that is no step's reactant has seldom had such a start.", "Of 161 random states and tops on covered faces, a search twice as long from another seed found one lower by over 0.1 eV for 29 (18%), by 1.12 eV at most, and only a higher one for 25. It found one for 1 of the 2 that had none.", "In 14 random cases with no spin in the narrower cells, VASP's r²SCAN+rVV10 gave the saddles' heights over their two ends within 0.008 eV of this program's on average (1.0% of their mean size), and 0.04 eV at worst."], "search": "The learned potential PET-MAD relaxed 120 starts, and then 96 changes to the lowest. Some were set aside, as two spectators came within bonding distance (42 starts); it bonded to a spectator (38 starts); one of the slab's atoms left its site (28 starts). Another learned potential relaxed the lowest again. DFT relaxed 3 of the proposed structures.", "reaction": "SiH4(g) + HI(g) → SiH2I* + 1.5 H2(g)", "its_energy_eV": {"covered": {"r²SCAN+rVV10": -1.58, "optB88-vdW": -1.81, "RPBE": -0.94, "signs": "agree"}, "clean": {"rev-vdW-DF2": -2.01, "r²SCAN+rVV10": -1.99, "optB88-vdW": -2.01, "RPBE": -1.2}}, "rise_from_the_clean_face_eV": {"r²SCAN+rVV10": 0.41, "optB88-vdW": 0.2, "RPBE": 0.27, "signs": "agree"}, "in_rev-vdW-DF2": {"bonded": "Si to 1 Si", "bonded_on_the_clean_face": "Si to 1 Mo; I to 1 Mo", "bonds_to_the_slab_Å": {"Si1–Si(s)": [2.33]}, "own_bonds_Å": {"Si1–H2": 1.49, "Si1–H3": 1.49, "Si1–I4": 2.45}, "bader_charge_e": 0.24, "bader_charges_e": {"Si1": 1.97, "H2": -0.62, "H3": -0.62, "I4": -0.49}, "work_function_eV": {"the_layer_alone": 6.07, "with_it": 5.84}, "wavenumbers_cm-1": "12 19 58 79 301 365 442 614 718 895 2155 2172", "to_the_nearest_spectators_Å": ["Si1–O(l) 3.34", "Si1–O(l) 3.35", "Si1–O(l) 3.38"], "structure_Å": "Si1 0.00 0.00 2.50; H2 -0.83 0.99 3.24; H3 -0.68 -1.32 2.45; I4 2.19 -0.23 3.58; Si(s) 0.44 0.74 0.33; O(l) 1.17 -0.44 -0.59; O(l) 1.35 2.07 0.23; O(l) -0.90 0.97 -0.61"}, "doubts": ["Some of these results are doubtful; see the notes after them."], "notes_on_the_results": {"doubts": ["SiH2I*, with the layer, moves an atom of the slab by about 1.74 Å, so it doesn't simply lie on the face as that was cut.", "In rev-vdW-DF2 2 of 5 starts of SiH2I* on the clean face didn't stay as they were. The lowest of those became SiH2* + I*, 0.51 eV below the given state, which may be short-lived."]}, "run_times": ["a search for a fragment's layers with the learned potential PET-MAD (104 atoms): 3,660 s on 16 vCPUs (AMD EPYC).", "anneals by molecular dynamics, and relaxations with a learned potential, and not DFT (95 atoms): 125 s on one shared H100.", "relaxations with a learned potential, and not DFT, 2 runs (95 to 99 atoms): 1 to 3 s each on one shared H100.", "rev-vdW-DF2 relaxation of a slab in our DFT code, 8 runs (95 to 99 atoms): 103 to 169 s each on 16 vCPUs (AMD EPYC, Intel Xeon).", "rev-vdW-DF2 single point on a slab in our DFT code, with a search for lower electronic states, 6 runs (95 to 99 atoms): 63 to 1,166 s each on 16 vCPUs (AMD EPYC, Intel Xeon).", "a search for a fragment's poses with the learned potential PET-MAD (76 atoms): 168 s on 16 vCPUs (AMD EPYC).", "a search for a fragment's poses among spectators with the learned potential PET-MAD (99 atoms): 1,783 s on 16 vCPUs (Intel Xeon).", "a search for spectators' places around a held fragment with the learned potential PET-MAD (99 atoms): 456 s on 16 vCPUs (AMD EPYC).", "r²SCAN+rVV10 single point on a slab in our DFT code, with a search for lower electronic states, 3 runs (95 to 99 atoms): 286 to 768 s each on 16 vCPUs (AMD EPYC, Intel Xeon).", "optB88-vdW single point on a slab in our DFT code, with a search for lower electronic states, 3 runs (95 to 99 atoms): 58 to 188 s each on 16 vCPUs (AMD EPYC, Intel Xeon).", "RPBE single point on a slab in our DFT code, with a search for lower electronic states, 3 runs (95 to 99 atoms): 66 to 117 s each on 16 vCPUs (Intel Xeon).", "rev-vdW-DF2 force constants of an adsorbate by finite differences in our DFT code (99 atoms): 421 s on 16 vCPUs (AMD EPYC)."]}